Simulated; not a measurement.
{"formula": "SrPtP2", "space_group": "P2/m", "property": "relaxed structure and formation energy", "method": {"name": "r²SCAN", "program": "our DFT code", "known_error": "On compounds other than oxides and halides in our tests, it missed measured formation enthalpies by 0.06 eV per atom and volumes by 1.6% on average. Its competing phases and elements may have used any of our builds. Put on one zero, their energies agreed within 0.13 meV per atom in nine of ten, but about one magnetic run in fifty ended in another state."}, "notes": ["A learned potential took the relaxation's first steps, and DFT finished it. No distortion of lower symmetry was looked for, except any that an order of spins or orbitals brings, so the crystal may be unstable against one.", "The values with spin–orbit coupling rest on a further run, with no atom moved. All the others leave it out. In our tests on six compounds, our DFT code and VASP differed by 0.01 eV per atom on average in the coupling's effect on the formation energy.", "The hull is built from a list of measured and predicted phases of these elements, in the same method. Most of those were relaxed by a learned potential and then loosely by DFT, which in a few left the potential's cell as it was.", "In our tests the cohesive energies of 22 transition metals missed by 0.4 eV per atom on average, and a compound carries its elements' errors in proportion.", "The states at the Fermi level are averaged over about 0.1 eV.", "The formation energy is relative to fcc Sr (ferromagnetic in r²SCAN, unlike the real metal; the moments lower that metal by about 8 meV per Sr atom), fcc Pt and black P (measured enthalpies usually start from red P or else from white P, which lies higher)."], "structure": {"cell": {"a": 4.572, "b": 3.893, "c": 4.917, "beta": 96.66}, "sites": [["Sr", "1a", 0, 0, 0], ["Pt", "1g", 0.5, 0, 0.5], ["P", "2n", 0.2315, 0.5, 0.6071]], "relaxed_in": "r²SCAN", "before_relaxation": {"source": "a calculated one from the Alexandria database", "space_group": "P2/m", "cell": {"a": 4.574, "b": 3.923, "c": 4.952, "beta": 96.05}, "sites": [["Sr", "1a", 0, 0, 0], ["Pt", "1g", 0.5, 0, 0.5], ["P", "2n", 0.2306, 0.5, 0.6079]]}}, "values": {"formation_energy_eV_per_atom": -1.035, "energy_above_hull_meV_per_atom": 48, "cohesive_energy_eV_per_atom": 4.6, "band_gap_eV": 0.0, "states_at_fermi_level_per_eV_per_atom": 0.08, "unenhanced_sommerfeld_coefficient_mJ_per_K2_per_mol_of_atoms": 0.19, "density_g_per_cm3": 6.58, "volume_Å3_per_atom": 21.73, "magnetic_order": "none", "formation_energy_with_spin_orbit_eV_per_atom": -1.022, "band_gap_with_spin_orbit_eV": 0.0, "states_at_fermi_level_with_spin_orbit_per_eV_per_atom": 0.08, "dimensions_of_bonding": 3, "is_polar": false, "nearest_neighbours_Å": {"P–P": 2.25, "Pt–P": 2.39, "Sr–P": 3.02}, "neighbours": {"Sr": "4 P at 3.02 Å [SrP₄ square, angles 80 to 100°; 4 more P at 3.62 Å]", "Pt": "4 P at 2.39 Å [PtP₄ square, angles 71 to 109°]", "P": "1 P at 2.25 Å, 2 Pt at 2.39 Å and 2 Sr at 3.02 Å"}, "shortest_distances_of_other_pairs_Å": {"Sr–Pt": 3.16, "Sr–Sr": 3.89, "Pt–Pt": 3.89}, "lowest_mixture_of_other_formulas": [{"formula": "PtP2", "space_group": "Pa-3", "share_of_atoms": 0.375, "formation_energy_eV_per_atom": -0.794, "structure_is_from": "the Materials Project"}, {"formula": "SrPtP", "space_group": "P2_13", "share_of_atoms": 0.375, "formation_energy_eV_per_atom": -1.261, "structure_is_by_analogy": true}, {"formula": "SrP", "space_group": "P-62m", "share_of_atoms": 0.25, "formation_energy_eV_per_atom": -1.251, "structure_is_from": "the Materials Project"}], "energy_above_that_mixture_meV_per_atom": 48}, "notes_on_the_results": {"notes": ["Through its 4 P, Sr shares edges with 2 Sr and 2 Pt, and corners with 4 Pt. Through its 4 P, Pt shares edges with 2 Sr and 2 Pt, and corners with 4 Sr.", "Another structure of this formula, one from Alexandria in space group Cmcm, lies 3 meV per atom below the crystal, which counts as a tie, and its volume is about 4% smaller.", "No moments survive from a start with parallel spins.", "Its electrons could fill whole bands, but these overlap the next by at least 0.98 eV."]}, "run_times": {"relaxation_and_ground_state": ["The learned potential PET-MAD, first guess at the structure, which DFT may not use (4 atoms): 17 s on 4 vCPUs (Intel Xeon).", "Our DFT code, r²SCAN single point, 3 runs (4 atoms): from 7 s (336 k-points, light settings) to 11 s (336 k-points, spin-polarised, light settings) on 4 vCPUs (AMD EPYC), summing to 26 s.", "Our DFT code, r²SCAN relaxation (4 atoms, 420 k-points, 6 steps): 18 s on 4 vCPUs (AMD EPYC).", "Our DFT code, r²SCAN relaxation (4 atoms, 2,420 k-points, 7 steps): 22 s on 16 vCPUs (AMD EPYC).", "Our DFT code, r²SCAN single point with band energies (4 atoms, 504 k-points, bands at 674 k-points): 7 s on 16 vCPUs (AMD EPYC).", "Our DFT code, r²SCAN single point with density of states (4 atoms, 1,620 k-points): 14 s on 16 vCPUs (AMD EPYC).", "Our DFT code, r²SCAN+SOC single point with density of states (4 atoms, 1,620 k-points): 28 s on 16 vCPUs (AMD EPYC).", "Together these used 23 vCPU-minutes."]}}